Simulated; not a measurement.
{"formula": "Cs2PdC2", "space_group": "P-3m1", "property": "Seebeck coefficient against doping and temperature", "of": {"carriers": "holes"}, "method": {"name": "Boltzmann equation at a constant relaxation time, on HSE06's bands with spin–orbit coupling, as our own script fitted them to its levels and r²SCAN's", "program": "The DFT code and BoltzTraP2 26.3.1", "known_error": "In our only tests with gaps over 1 eV in r²SCAN, on three oxides and TiCoSb, whose gaps reach 2.2 eV, it fell short of all 14 measured coefficients, typically by a third."}, "notes": ["BoltzTraP2 interpolated the bands from 388 k-points that symmetry leaves distinct, and misses further points near the edges by about 1 meV.", "Each mass is that of one parabolic band with as many holes and the same conductivity or Seebeck coefficient.", "While one sign of carrier conducts, the coefficient depends on how the relaxation time changes with energy, and not on its length. The second set of values has scattering in proportion to the density of states, which in doped crystals missed measurements by more, nearly always falling short, and sometimes had the wrong sign.", "Doping only moves the Fermi level in the static crystal's bands, which is crude at 10²¹ per cm³. Phonon drag and polarons are left out, and whether the crystal can be so doped or so heated isn't calculated.", "The remaining notes are on the crystal's structure and ground state.", "In an intermetallic compound, boride, carbide or silicide of a transition metal, the gap in r²SCAN can be too wide as well as too narrow."], "caution": "Some of these results are doubtful; see the notes after them.", "values": {"net_doping_per_cm3": [1e+18, 1e+19, 1e+20, 1e+21], "seebeck_coefficient_microvolt_per_K": {"300 K": [689, 491, 294, 102], "600 K": [754, 555, 357, 163], "900 K": [788, 590, 391, 194]}, "seebeck_coefficient_with_scattering_by_density_of_states_microvolt_per_K": {"300 K": [665, 468, 277, 104], "600 K": [742, 543, 346, 151], "900 K": [778, 580, 381, 185]}, "seebeck_coefficient_by_axis_microvolt_per_K": {"a": {"300 K": [608, 409, 210, 7], "600 K": [664, 466, 267, 74], "900 K": [732, 534, 338, 170]}, "c": {"300 K": [692, 494, 296, 103], "600 K": [755, 557, 359, 164], "900 K": [789, 590, 392, 194]}}, "conductivity_over_relaxation_time_1e18_per_ohm_m_s": {"300 K": [0.036, 0.36, 3.5, 34], "600 K": [0.033, 0.33, 3.3, 32], "900 K": [0.031, 0.31, 3.1, 30]}, "conductivity_over_relaxation_time_by_axis_1e18_per_ohm_m_s": {"a": {"300 K": [0.0018, 0.018, 0.16, 0.63], "600 K": [0.00083, 0.0083, 0.078, 0.45], "900 K": [0.00054, 0.0054, 0.052, 0.38]}, "c": {"300 K": [0.1, 1.0, 10, 100], "600 K": [0.098, 0.98, 9.8, 95], "900 K": [0.093, 0.93, 9.3, 90]}}, "fermi_level_below_the_valence_band_top_eV": {"300 K": [-0.14, -0.08, -0.02, 0.07], "600 K": [-0.34, -0.22, -0.1, 0.05], "900 K": [-0.55, -0.37, -0.19, 0.01]}, "conductivity_mass_in_electron_masses": {"300 K": [0.79, 0.79, 0.8, 0.84], "600 K": [0.85, 0.85, 0.85, 0.88], "900 K": [0.9, 0.9, 0.9, 0.93]}, "seebeck_mass_in_electron_masses": {"300 K": [4.6, 4.5, 4.5, 3.7], "600 K": [3.8, 3.8, 3.7, 3.4], "900 K": [3.3, 3.3, 3.2, 3.0]}, "highest_power_factor_over_relaxation_time_1e10_W_per_m_K2_s": {"300 K": 44, "600 K": 85, "900 K": 110}, "doping_at_that_power_factor_per_cm3": {"300 K": 4e+20, "600 K": 1e+21, "900 K": 1e+21}, "seebeck_coefficient_at_that_power_factor_microvolt_per_K": {"300 K": 171, "600 K": 166, "900 K": 194}, "gap_of_these_bands_eV": 2.49}, "structure": {"cell": {"a": 5.678, "c": 5.279}, "sites": [["Cs", "2d", "1/3", "2/3", 0.2758], ["Pd", "1a", 0, 0, 0], ["C", "2c", 0, 0, 0.3804]], "relaxed_in": "r²SCAN", "starting_structure": "a measured one from the Crystallography Open Database"}, "ground_state": {"method": "r²SCAN", "program": "dft", "energy_above_hull_meV_per_atom": 0, "magnetic_order": "none"}, "notes_on_the_results": {"notes": ["The bands are r²SCAN's, corrected by a fit to HSE06's own levels at 60 k-points. Near the edges the fit misses a point that is left out of it by about 1 meV, on average.", "The bands have a gap of 2.49 eV, against a gap of 1.79 eV in r²SCAN with spin–orbit coupling.", "Within 0.3 eV of their top, the valence bands have maxima at L (3 valleys) and at L (3 valleys, 0.14 eV lower). Valleys with a barrier of under 15 meV between them count as one.", "The values without an axis are for grains of all orientations side by side. It can conduct under 5% as well in the plane of a and b as it does at best, so the coefficient there is of little use.", "The highest power factor is sought among the dopings of 10¹⁷ to 10²¹ per cm³ that give the coefficient the carriers' own sign, and leave the Fermi level within 0.5 eV of the gap. At 900 K it is still rising at one of those limits."]}, "run_times": {"this_property": ["r²SCAN+SOC single point with band energies, 3 runs (5 atoms, 80 k-points): from 12 s (bands at 42 k-points) to 17 s (bands at 246 k-points) on 16 vCPUs (Intel Xeon), summing to 46 s.", "r²SCAN+SOC single point with band energies, 3 runs (5 atoms, 80 k-points): from 14 s (bands at 7 k-points) to 16 s (bands at 12 k-points) on 4 vCPUs (Intel Xeon), summing to 44 s.", "Gaussian-process model of a hybrid's correction to the bands, 3 runs: 2 s each on 4 vCPUs (AMD EPYC), summing to 6 s.", "HSE06+SOC single point with band energies, 2 runs (5 atoms, 48 k-points, light settings): 86 s (bands at 20 k-points) and 99 s (bands at 28 k-points) on 16 vCPUs (Intel Xeon).", "BoltzTraP2, band interpolation and Boltzmann transport (5 atoms, 5 bands, 388 irreducible k-points): 7 s on 4 vCPUs (AMD EPYC).", "BoltzTraP2, band interpolation and search for valleys (5 atoms, 5 bands, 388 irreducible k-points): 4 s on 4 vCPUs (AMD EPYC).", "Together these used 66 vCPU-minutes."]}}